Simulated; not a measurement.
{"formula": "C17H13F4NO", "space_group": "P-1", "property": "orbital make-up of the electronic states", "method": {"name": "r²SCAN+rVV10, with Löwdin's projections of the states", "program": "our DFT code", "known_error": "In our tests on 61 crystals, our DFT code and VASP agreed within 0.05 eV on a centre and 1 point on a share nine times in ten, but another choice of orbitals often changes a share by 10 to 60% of itself, and typically moves a centre by 0.1 eV, or by 0.3 for an early metal's d and 0.7 for a metal's p."}, "notes": ["Our DFT code projects the states on free atoms' orbitals, made orthogonal by Löwdin's method, and our own script averages over energy, so counts and shares are approximate.", "A shell's centre is the mean energy of the middle 80% of its filled states, over all its element's atoms, and its marks are the means around their 10% and 90% points. Its count includes its share of the bonds, so a formally empty shell has one too.", "Energies are from the valence-band top, and states are counted down to −12 eV. A shell may have gaps between its marks, so its centre is a mean and needn't be a level. Weight in a distant band can pull a mark far out, and the centre too.", "The shares of the highest filled and the lowest empty state are means over any states that are degenerate with them. Those within 0.3 eV can differ, since a flatter band nearby can outweigh that state.", "The rest of the states lies in shells that aren't named, such as most elements' outer s, or in no orbital, as between the atoms.", "The remaining notes are on the crystal's structure and ground state.", "In a crystal of molecules, the gap in r²SCAN+rVV10 was typically 35 to 45% narrower than by G₀W₀ in our tests."], "caution": "Some of these results are doubtful; see the notes after them.", "structure": {"cell": {"a": 6.909, "b": 9.869, "c": 10.273, "alpha": 74.52, "beta": 87.88, "gamma": 78.48}, "sites": [["C", "2i", 0.0322, 0.0348, 0.307], ["C", "2i", 0.1374, 0.5271, 0.814], ["C", "2i", 0.1457, 0.5264, 0.6795], ["C", "2i", 0.1594, 0.3966, 0.9108], ["C", "2i", 0.1761, 0.4016, 0.6379], ["C", "2i", 0.1886, 0.2681, 0.8731], ["C", "2i", 0.1973, 0.2722, 0.736], ["C", "2i", 0.2147, 0.0234, 0.2202], ["C", "2i", 0.2104, 0.1299, 0.9755], ["C", "2i", 0.2587, 0.8827, 0.182], ["C", "2i", 0.2862, 0.7527, 0.2803], ["C", "2i", 0.2774, 0.8838, 0.0456], ["C", "2i", 0.3287, 0.6237, 0.2446], ["C", "2i", 0.3184, 0.7538, 0.0103], ["C", "2i", 0.3432, 0.6245, 0.1092], ["C", "2i", 0.3871, 0.1653, 0.3447], ["C", "2i", 0.4018, 0.0393, 0.2864], ["H", "2i", -0.0032, 0.139, 0.329], ["H", "2i", 0.0918, 0.9788, 0.7476], ["H", "2i", 0.0559, 0.9517, 0.4025], ["H", "2i", 0.1132, 0.6277, 0.8415], ["H", "2i", 0.1551, 0.3938, 0.0167], ["H", "2i", 0.1807, 0.4063, 0.5314], ["H", "2i", 0.2189, 0.1729, 0.7067], ["H", "2i", 0.2752, 0.7509, 0.3862], ["H", "2i", 0.3511, 0.523, 0.3224], ["H", "2i", 0.3313, 0.7568, 0.904], ["H", "2i", 0.3761, 0.5241, 0.081], ["H", "2i", 0.4488, 0.9437, 0.3694], ["H", "2i", 0.5202, 0.0428, 0.2125], ["O", "2i", 0.1686, 0.1448, 0.1005], ["N", "2i", 0.2605, 0.0107, 0.9431], ["F", "2i", 0.1223, 0.6533, 0.5845], ["F", "2i", 0.2825, 0.1519, 0.4602], ["F", "2i", 0.3036, 0.292, 0.2607], ["F", "2i", 0.4307, 0.8208, 0.6225]], "relaxed_in": "r²SCAN+rVV10", "starting_structure": "a measured one from the Crystallography Open Database"}, "values": {"filled_shells": {"C 2p": {"electrons_per_atom": 2.7, "centre_eV": -5.27, "lower_mark_eV": -9.8, "upper_mark_eV": -1.4}, "H 1s": {"electrons_per_atom": 0.7, "centre_eV": -5.8, "lower_mark_eV": -9.8, "upper_mark_eV": -3.5}, "O 2p": {"electrons_per_atom": 4.3, "centre_eV": -5.0, "lower_mark_eV": -9.7, "upper_mark_eV": -1.7}, "N 2p": {"electrons_per_atom": 3.6, "centre_eV": -3.61, "lower_mark_eV": -9.2, "upper_mark_eV": -0.8}, "F 2p": {"electrons_per_atom": 5.1, "centre_eV": -6.53, "lower_mark_eV": -10.0, "upper_mark_eV": -4.5}}, "shares_within_0.3_eV_of_the_valence_band_top_percent": {"C 2p": 73, "N 2p": 17, "O 2p": 6, "F 2p": 2, "the rest": 1}, "shares_within_0.3_eV_of_the_conduction_band_bottom_percent": {"C 2p": 81, "N 2p": 9, "O 2p": 4, "F 2p": 2, "H 1s": 1, "the rest": 4}, "shares_of_the_highest_filled_state_percent": {"C 2p": 76, "N 2p": 17, "O 2p": 5, "the rest": 1}, "shares_of_the_lowest_empty_state_percent": {"C 2p": 82, "N 2p": 9, "O 2p": 4, "F 2p": 1, "H 1s": 1, "the rest": 4}}, "ground_state": {"method": "r²SCAN+rVV10", "program": "our DFT code", "energy_above_hull_meV_per_atom": 253, "magnetic_order": "none"}, "notes_on_the_results": {"notes": ["What a shell has below the lowest energy that is counted, as in the 2s bands of N, O and F, is left out, so its count can be short. That limit may run through a band here, so the marks and centres of F 2p may depend on it.", "The remaining notes are on the crystal's structure and ground state.", "Its volume ends 9% smaller than in the measured structure from which it began. The calculation leaves out thermal and zero-point expansion."]}, "run_times": {"this_property": ["Our DFT code, r²SCAN+rVV10 single point with density of states (72 atoms, 36 k-points, 288-point k-mesh for the density of states): 4.8 min on 16 vCPUs (Intel Xeon)."]}}